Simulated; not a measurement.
{"formula": "C8H18N4O5", "space_group": "C2", "property": "Bader charges", "method": {"name": "r²SCAN+rVV10, with Bader's analysis of the density", "program": "our DFT code", "known_error": "In our tests on over 100 crystals, our DFT code's and VASP's mean charges of an element differed by 0.01 e in the median, and by about 0.3 e at most, in perchlorates, where our DFT code's match a calculation with all the electrons."}, "notes": ["Sites are numbered by element in the order of the structure's list, and are given only where an element's atoms differ by 0.05 e or more.", "A Bader charge is not an oxidation state: in a salt it's usually smaller, and in an alloy it also counts how the atoms share the space.", "Our own script averages the atoms' charges, and gives any maximum of the density on a bond between two like atoms of a non-metal or metalloid to those atoms.", "The remaining notes are on the crystal's structure and ground state.", "In a crystal of molecules, the gap in r²SCAN+rVV10 was typically 35 to 45% narrower than by G₀W₀ in our tests."], "values": {"mean_charges_e": {"C": 0.55, "H": 0.26, "O": -1.07, "N": -0.96}, "charges_of_unlike_sites_e": {"C1": 0.46, "C2": 0.29, "C3": 1.48, "C4": -0.04, "H1": 0.03, "H2": 0.1, "H3": 0.61, "H4": 0.53, "H5": 0.05, "H6": 0.47, "H7": 0.03, "H8": 0.05, "H9": 0.52, "O1": -1.26, "O2": -0.75, "O3": -1.28, "N1": -1.16, "N2": -0.76}, "mean_basin_volumes_Å3": {"C": 7.3, "H": 4.7, "O": 15.5, "N": 13.0}}, "structure": {"cell": {"a": 10.275, "b": 4.696, "c": 11.491, "beta": 90.78}, "sites": [["C", "4c", 0.0256, 0, 0.6626], ["C", "4c", 0.0328, 0.1444, 0.7804], ["C", "4c", 0.0995, 0.06, 0.1718], ["C", "4c", 0.1492, 0.8945, 0.6082], ["H", "4c", 0.0264, 0.1487, 0.3957], ["H", "4c", 0.0419, 0.3747, 0.7733], ["H", "4c", 0.0617, 0.4945, 0.0385], ["H", "4c", 0.1318, 0.105, 0.9433], ["H", "4c", 0.1267, 0.7897, 0.5256], ["H", "4c", 0.1447, 0.8231, 0.8622], ["H", "4c", 0.2, 0.7416, 0.6644], ["H", "4c", 0.2148, 0.0725, 0.5919], ["H", "4c", 0.2286, 0.1216, 0.8254], ["O", "2a", 0, 0.6238, 0], ["O", "4c", 0.0597, 0.7597, 0.3177], ["O", "4c", 0.1534, 0.1855, 0.0872], ["N", "4c", 0.1401, 0.04, 0.8567], ["N", "4c", 0.1498, 0.8463, 0.23]], "relaxed_in": "r²SCAN+rVV10", "starting_structure": "a measured one from the Crystallography Open Database"}, "ground_state": {"method": "r²SCAN+rVV10", "program": "our DFT code", "energy_above_hull_meV_per_atom": 245, "magnetic_order": "none"}, "run_times": {"this_property": ["Our DFT code, r²SCAN+rVV10 single point with Bader charges (35 atoms, 160 k-points): 20 s on 16 vCPUs (AMD EPYC)."]}}